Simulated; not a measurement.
{"formula": "K2BaUF8", "space_group": "I-4m2", "property": "orbital make-up of the electronic states", "method": {"name": "r²SCAN+U (U = 1 eV on uranium), with Löwdin's projections of the states", "program": "dft", "known_error": "We haven't tested it with a U on an f shell, and without a U another choice of orbitals often changes a share by 10 to 60% of itself, and typically moves a centre by 0.1 eV, or by 0.3 for an early metal's d and 0.7 for a metal's p."}, "notes": ["The DFT code projects the states on free atoms' orbitals, made orthogonal by Löwdin's method, and our own script averages over energy, so counts and shares are approximate.", "A shell's centre is the mean energy of the middle 80% of its filled states, over all its element's atoms, and its marks are the means around their 10% and 90% points. Its count includes its share of the bonds, so a formally empty shell has one too.", "What a shell has below the lowest energy that is counted, as in the 2s bands of N, O and F, is left out, so its count can be short.", "Energies are from the valence-band top, and states are counted down to −12 eV, or −17 for K 3p and Ba 5p. A shell may have gaps between its marks, so its centre is a mean and needn't be a level. Weight in a distant band can pull a mark far out, and the centre too.", "The U lowers the filled states of the shell that it acts on and raises the empty ones, so these figures depend on its size.", "In reality the 5f states of U are much changed by spin–orbit coupling and by correlation, which are left out, so their figures are only a rough guide.", "The shares of the highest filled and the lowest empty state are means over any states that are degenerate with them. Those within 0.3 eV can differ, since a flatter band nearby can outweigh that state.", "The rest of the states lies in shells that aren't named, such as most elements' outer s, or in no orbital, as between the atoms. Most metals' empty p shells aren't projected on, so their neighbours' counts and shares take in part of that weight.", "The empty d shell of Ba is projected on for the shares, and not for the counts.", "The d shells of Ba and U are wide enough to take in part of the neighbours' states, so their weight in the filled states can be too high.", "These states are calculated without spin–orbit coupling, which would split Ba 5p.", "The remaining notes are on the crystal's structure and ground state.", "The ground state's moments on uranium are the spins alone, without the orbital moments that spin–orbit coupling brings. The real moments on uranium, and their order, may be quite different, or they may vanish.", "In our tests on UO₂, CeO₂ and CeF₃, the gap in r²SCAN+U was about 1 to 3 eV too narrow (against the measured gaps in Chen and Kaltsoyannis, J. Phys. Chem. C 126, 11426, 2022; Lukens et al., Chemical Science, 2023; and Itoh et al., Journal of Luminescence, 2009).", "With spin–orbit coupling a gap in r²SCAN+U is usually too narrow, so it needn't be nearer the real one than the gap without.", "r²SCAN+U can choose the wrong magnetic order, or give one to a crystal that really has none."], "caution": "The crystal's structure or ground state is in some doubt; see the notes after the results.", "values": {"filled_shells": {"K 3p": {"electrons_per_atom": 6.0, "centre_eV": -12.23, "lower_mark_eV": -12.4, "upper_mark_eV": -12.1}, "Ba 5p": {"electrons_per_atom": 5.9, "centre_eV": -11.44, "lower_mark_eV": -11.5, "upper_mark_eV": -9.9}, "U 6d": {"electrons_per_atom": 1.1, "centre_eV": -5.24, "lower_mark_eV": -5.5, "upper_mark_eV": -4.9}, "U 5f": {"electrons_per_atom": 2.6, "centre_eV": -1.02, "lower_mark_eV": -4.6, "upper_mark_eV": 0.0}, "F 2p": {"electrons_per_atom": 5.6, "centre_eV": -4.22, "lower_mark_eV": -5.3, "upper_mark_eV": -3.4}}, "shares_within_0.3_eV_of_the_valence_band_top_percent": {"U 5f": 91, "F 2p": 8, "the rest": 1}, "shares_within_0.3_eV_of_the_conduction_band_bottom_percent": {"U 5f": 94, "F 2p": 5, "the rest": 1}, "shares_of_the_highest_filled_state_percent": {"U 5f": 91, "F 2p": 8, "the rest": 1}, "shares_of_the_lowest_empty_state_percent": {"U 5f": 95, "F 2p": 4, "the rest": 1}, "other_spins_edge_below_the_valence_band_top_eV": 3.2, "other_spins_edge_above_the_conduction_band_bottom_eV": 1.08, "top_and_bottom_have_opposite_spins": false}, "structure": {"cell": {"a": 6.005, "c": 11.784}, "sites": [["K", "2a", 0, 0, 0], ["K", "2c", 0, 0.5, 0.25], ["Ba", "2b", 0, 0, 0.5], ["U", "2d", 0, 0.5, 0.75], ["F", "16j", 0.219, 0.2763, 0.6364]], "relaxed_in": "r²SCAN+U (U = 1 eV on uranium)", "starting_structure": "a calculated one from the Alexandria database"}, "ground_state": {"method": "r²SCAN+U", "program": "dft", "energy_above_hull_meV_per_atom": 11, "magnetic_order": "ferromagnetic", "kind_of_order_is_decided_in_this_method": false}, "notes_on_the_results": {"notes": ["The highest energy at which K 3p holds most of the states is −12.10 eV, and the next band begins 0.60 eV above that. The highest energy at which Ba 5p holds most of the states is −11.35 eV, and the next band begins 5.75 eV above that.", "The remaining notes are on the crystal's structure and ground state.", "The magnetic order is undecided, since the lowest states are too close to rank with confidence.", "An order of the f orbitals strains the crystal by up to 0.9% and shifts atoms by up to 0.03 Å, which is averaged out in the structure that is given.", "The electrons with a U may settle in several states, and this is the lowest that a search found in this cell."]}, "run_times": {"this_property": ["r²SCAN+U single point with density of states, 2 runs (12 atoms, 5×5×5 k-mesh, 11×11×11 k-mesh for the density of states, spin-polarised): 2.3 to 2.5 min each on 16 vCPUs (Intel Xeon).", "Of these, the runs added for the analysis of the shells (methods run: r²SCAN+U) used 37 vCPU-minutes.", "Of these, the runs added for the analysis of the band edges (methods run: r²SCAN+U) used 41 vCPU-minutes.", "A calculation may also rest on runs that weren't added for it."]}}